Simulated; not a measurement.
{"material": "amorphous Si₅₅Mg₄₅ oxynitride with 10% N", "family": "silicate glasses and oxynitrides", "design": {"base": "Si", "second": "Mg", "second_percent": 45, "third": null, "third_percent": 0, "fourth": null, "fourth_percent": 0, "nitrogen": 10}, "nominal_atomic_percent": {"Mg": 18.17, "N": 5.96, "O": 53.65, "Si": 22.21}, "method": "One cell of this glass, which learned potentials quenched from the melt and DFT then relaxed. One cell's values scatter about the glass's. Springs kept the hot anions from pairing. So fast a quench leaves more disorder than a real glass has, and the composition may really crystallise or unmix. VASP then calculated the cells in r²SCAN+rVV10 at one k-point, without spin. A cell counts as relaxed if no force is over 0.15 eV/Å. A learned potential proposes how the ions follow a strain or a field, and directions in which it slides are pinned. That can leave one cell's modulus a fifth too high. The moduli are Voigt's averages, an upper bound. Neighbours are counted within 1.32 times the cation's usual distance to its three nearest anions, and their means are over the cations. The mean bond length averages each kind of bond's median. The formation energy is from the elements' crystals and molecules, whose runs had their own cutoff and k-meshes, with no correction. The electrons' responses are plain r²SCAN's. The spectrum is of independent electrons on a finer mesh, with the empty bands raised by HSE06's shift. Tauc's line is fitted where α is 30,000 to 200,000 per cm, and no gap is given where it ends well below the cells' lowest transitions. The index is at 633 nm, from ε∞ in a finite field, with that spectrum's dispersion.", "check_against_measurements": {"summary": "Against measurements on dense films and bulk glasses of oxides and oxynitrides, this method's mean error, and its root-mean-square error in a change, were: density 1% low and 5% (45 cases); Young's modulus 18% low and 21% (29 cases); index 1% high and 3% (34 cases); dielectric constant κ 3% low and 37% (76 cases); Tauc gap 13% low and 23% (31 cases, and 1 with no value). Over amorphous materials of all sorts, they were 1% high and 2% for 50 bond lengths, and 1% high and 13% for 53 coordination numbers. No formation energy or thermal conductivity was compared.", "properties": {"density": {"bar": "met", "least_change_taken_as_resolved": "12%"}, "Young's modulus": {"bar": "missed, with an error in a change of 21% (23% among films), against a bar of 11% and 64% for predicting no change", "least_change_taken_as_resolved": "26%"}, "refractive index": {"bar": "missed, with an error in a change of 4.1% among films, against a bar of 3.5% and 19% for predicting no change", "least_change_taken_as_resolved": "7%"}, "dielectric constant κ": {"bar": "missed, with an error in a change of 37% (45% among films), against a bar of 15% and 90% for predicting no change", "least_change_taken_as_resolved": "45%"}, "Tauc gap": {"bar": "missed, with an error in a change of 23%, against a bar of 9% and 39% for predicting no change", "least_change_taken_as_resolved": "26%"}, "mean bond length": {"bar": "missed, with an error in a change of 2.7% among films, against a bar of 2% and 22% for predicting no change", "least_change_taken_as_resolved": "4%"}, "mean coordination number": {"bar": "missed, with an error in a change of 13% (15% among films), against a bar of 10% and 69% for predicting no change", "least_change_taken_as_resolved": "17%"}}}, "atoms_in_the_cell": {"Mg": 18, "N": 6, "O": 53, "Si": 22}, "density_g_per_cm3": 2.737, "youngs_modulus_gpa": 105.329, "mean_coordination": 4.325, "mean_bond_length_angstrom": 1.828, "formation_energy_ev_per_atom": -2.791, "bulk_modulus_gpa": 79.437, "shear_modulus_gpa": 41.176, "failures": [], "structure_from_the_learned_potential": {"cubic_cell_side_angstrom": 10.704, "positions_angstrom": {"Mg": [[5.577, 3.671, 2.243], [2.202, 2.924, 5.185], [2.662, 1.646, 2.309], [3.618, 7.773, 2.847], [1.979, 8.758, 5.183], [4.443, 5.774, 4.914], [7.435, 10.462, 5.166], [7.181, 5.932, 0.14], [5.726, 8.053, 8.752], [6.394, 1.749, 8.048], [2.85, 4.565, 7.661], [3.844, 2.187, 9.41], [8.323, 2.789, 5.325], [8.101, 1.262, 2.584], [9.667, 7.036, 0.983], [10.445, 4.523, 3.826], [10.341, 9.705, 6.35], [4.943, 9.816, 1.164]], "N": [[1.188, 10.064, 0.496], [8.448, 8.886, 6.293], [7.694, 7.9, 0.856], [6.856, 10.589, 0.711], [2.286, 8.497, 9.173], [10.02, 0.583, 2.336]], "O": [[5.313, 10.079, 5.054], [7.083, 0.191, 7.167], [9.689, 2.178, 7.534], [0.177, 1.406, 9.73], [5.677, 1.854, 9.884], [0.993, 5.015, 9.842], [4.202, 0.388, 2.731], [2.555, 0.441, 8.952], [7.746, 8.529, 3.754], [1.734, 4.778, 1.579], [10.081, 7.693, 4.703], [9.365, 9.829, 0.06], [3.865, 7.893, 4.988], [1.039, 8.56, 6.825], [3.717, 5.869, 3.089], [10.267, 8.598, 2.136], [1.694, 7.839, 3.493], [7.102, 2.46, 1.379], [9.488, 10.437, 8.112], [4.709, 9.605, 9.4], [5.929, 4.65, 4.078], [1.212, 1.826, 3.811], [6.631, 1.064, 3.859], [3.545, 9.623, 6.945], [8.158, 1.588, 9.599], [3.33, 8.683, 1.102], [3.385, 6.091, 0.004], [4.323, 1.883, 4.925], [5.747, 8.085, 6.85], [2.514, 1.782, 0.339], [6.563, 2.872, 6.306], [10.671, 7.106, 8.685], [0.616, 10.235, 4.768], [5.5, 8.334, 2.457], [10.05, 3.746, 5.577], [9.955, 4.644, 8.007], [5.63, 4.735, 0.637], [4.002, 4.174, 6.031], [3.639, 3.306, 2.629], [1.466, 3.265, 7.05], [1.152, 7.216, 0.545], [5.736, 6.293, 9.449], [9.194, 1.081, 4.711], [9.124, 5.73, 10.322], [4.482, 2.048, 7.515], [7.304, 6.193, 2.564], [3.971, 4.148, 9.208], [1.718, 4.483, 4.12], [7.519, 8.994, 9.094], [2.282, 6.337, 7.462], [10.308, 6.152, 2.679], [8.428, 4.006, 3.676], [7.863, 6.264, 5.112]], "Si": [[5.07, 0.685, 4.056], [8.486, 7.772, 5.054], [7.003, 7.824, 2.411], [4.937, 2.827, 6.185], [4.684, 5.256, 10.138], [10.387, 10.042, 1.325], [6.917, 1.476, 0.107], [10.573, 3.493, 7.053], [0.155, 7.546, 3.274], [2.729, 4.633, 2.868], [2.049, 8.593, 0.161], [10.291, 5.621, 9.217], [7.798, 9.369, 0.045], [7.408, 5.231, 3.898], [4.689, 8.872, 5.999], [3.335, 9.719, 8.584], [9.558, 1.225, 8.838], [1.413, 7.549, 8.004], [8.022, 9.703, 7.688], [10.657, 0.756, 3.915], [1.567, 0.746, 10.265], [1.858, 5.723, 0.302]]}}, "structure_relaxed_by_dft": {"cubic_cell_side_angstrom": 10.643, "positions_angstrom": {"Mg": [[5.473, 3.701, 2.205], [2.246, 2.922, 5.168], [2.692, 1.59, 2.302], [3.603, 7.694, 2.817], [1.855, 8.455, 5.167], [4.484, 5.748, 4.872], [7.434, 10.201, 5.066], [7.123, 5.883, 0.092], [5.687, 8.044, 8.647], [6.266, 1.593, 8.028], [2.758, 4.674, 7.58], [3.752, 2.235, 9.331], [8.323, 2.553, 5.542], [8.169, 1.781, 2.686], [9.599, 7.038, 0.915], [10.389, 4.474, 3.775], [10.28, 9.914, 6.188], [4.922, 9.753, 1.239]], "N": [[1.143, 10.066, 0.545], [8.493, 8.737, 6.281], [7.637, 7.817, 0.866], [6.728, 10.485, 0.655], [2.252, 8.498, 9.138], [9.899, 0.668, 2.391]], "O": [[5.319, 10.006, 4.981], [7.088, 0.127, 7.076], [9.564, 2.257, 7.532], [0.116, 1.473, 9.723], [5.555, 1.852, 9.843], [0.976, 5.041, 9.734], [4.314, 0.443, 2.697], [2.472, 0.48, 8.888], [7.748, 8.345, 3.792], [1.728, 4.776, 1.549], [10.128, 7.498, 4.693], [9.272, 9.795, 0.102], [3.806, 7.827, 4.933], [0.944, 8.72, 6.839], [3.776, 5.791, 3.045], [10.186, 8.574, 2.163], [1.707, 7.616, 3.399], [6.96, 2.472, 1.365], [9.451, 10.42, 8.074], [4.688, 9.605, 9.268], [5.924, 4.52, 4.088], [1.293, 1.774, 3.833], [6.766, 1.067, 3.92], [3.511, 9.59, 6.87], [8.035, 1.566, 9.56], [3.3, 8.678, 1.122], [3.348, 6.128, 10.622], [4.407, 1.916, 4.882], [5.703, 8.006, 6.74], [2.48, 1.825, 0.343], [6.552, 2.864, 6.394], [10.531, 7.174, 8.684], [0.741, 10.006, 4.539], [5.489, 8.229, 2.497], [9.974, 3.678, 5.5], [9.893, 4.751, 7.849], [5.557, 4.73, 0.593], [3.983, 4.185, 6.019], [3.592, 3.267, 2.624], [1.449, 3.283, 7.022], [1.104, 7.217, 0.541], [5.694, 6.285, 9.337], [9.393, 0.882, 4.995], [9.045, 5.674, 10.24], [4.397, 2.004, 7.455], [7.274, 6.047, 2.564], [3.883, 4.191, 9.096], [1.7, 4.476, 4.103], [7.503, 8.899, 9.036], [2.118, 6.432, 7.305], [10.173, 6.073, 2.583], [8.387, 3.755, 3.581], [7.953, 6.049, 5.081]], "Si": [[5.169, 0.724, 4.037], [8.54, 7.587, 5.079], [6.984, 7.688, 2.428], [4.934, 2.84, 6.187], [4.627, 5.273, 10.034], [10.27, 10.045, 1.378], [6.785, 1.438, 0.129], [10.499, 3.525, 6.99], [0.154, 7.433, 3.201], [2.711, 4.61, 2.847], [2.01, 8.602, 0.184], [10.204, 5.646, 9.126], [7.716, 9.298, 0.057], [7.418, 5.047, 3.871], [4.633, 8.829, 5.921], [3.287, 9.713, 8.504], [9.449, 1.255, 8.816], [1.307, 7.646, 7.964], [8.042, 9.596, 7.64], [0.051, 0.689, 3.909], [1.513, 0.793, 10.225], [1.827, 5.734, 0.281]]}}, "run_times": ["melt and quench on the learned potential PET-MAD-S 1.6 (with VASP's single points, to correct its pressure), 6 runs (99 atoms): 2,606 to 4,234 s each on 4 vCPUs (Intel Xeon).", "r²SCAN+rVV10 relaxation in VASP, 6 runs (99 atoms): 233 to 387 s each on 16 vCPUs (AMD EPYC, Intel Xeon).", "r²SCAN response to a field in VASP, 4 runs (99 atoms): 833 to 1,129 s each on 16 vCPUs (AMD EPYC).", "r²SCAN+rVV10 force constants in VASP, 4 runs (99 atoms): 323 to 405 s each on 16 vCPUs (AMD EPYC, Intel Xeon).", "r²SCAN+rVV10 elastic constants in VASP, 6 runs (99 atoms): 532 to 994 s each on 16 vCPUs (AMD EPYC, Intel Xeon).", "HSE06 levels in VASP, 4 runs (99 atoms): 125 to 152 s each on 16 vCPUs (AMD EPYC, Intel Xeon).", "r²SCAN optical spectrum in VASP, 4 runs (99 atoms): 346 to 646 s each on 16 vCPUs (AMD EPYC, Intel Xeon)."]}